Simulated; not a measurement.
{"formula": "MgAgGa3", "space_group": "P2_1/m", "property": "relaxed structure and formation energy", "method": {"name": "r²SCAN", "program": "dft", "known_error": "On alloys and other crystals with few anions or none in our tests, it missed measured formation enthalpies by 0.05 eV per atom and volumes by 1.5% on average. Its competing phases and elements may have used any of our builds. Put on one zero, their energies agreed within 0.13 meV per atom in nine of ten, but about one magnetic run in fifty ended in another state."}, "notes": ["DFT took every step of the relaxation. No distortion of lower symmetry was looked for, except any that an order of spins or orbitals brings, so the crystal may be unstable against one.", "The hull is built from a list of measured and predicted phases of these elements, in the same method. Most of those were relaxed by a learned potential and then loosely by DFT, which in a few left the potential's cell as it was.", "In our tests the cohesive energies of 22 transition metals missed by 0.4 eV per atom on average, and a compound carries its elements' errors in proportion.", "The states at the Fermi level are averaged over about 0.1 eV.", "A label such as Ga1 counts that element's sites, in the structure's order.", "The formation energy is relative to hcp Mg, fcc Ag and α-Ga.", "Our list of phases has no other structure of this formula, so none was compared."], "caution": "Some of these results are doubtful; see the notes after them.", "structure": {"cell": {"a": 5.401, "b": 5.404, "c": 6.361, "beta": 103.76}, "sites": [["Mg", "2e", 0.1672, 0.25, 0.1681], ["Ag", "2e", 0.6249, 0.25, 1.0003], ["Ga", "2e", 0.9001, 0.25, 0.7065], ["Ga", "4f", 0.3219, 0.0093, 0.6329]], "relaxed_in": "r²SCAN", "before_relaxation": {"source": "a calculated one from the Alexandria database", "space_group": "P2_1/m", "cell": {"a": 5.278, "b": 5.357, "c": 7.119, "beta": 110.02}, "sites": [["Mg", "2e", 0.2295, 0.25, 0.1594], ["Ag", "2e", 0.6284, 0.25, 0.9546], ["Ga", "2e", 0.6428, 0.25, 0.5806], ["Ga", "4f", 0.1724, 0.0053, 0.6918]]}}, "values": {"formation_energy_eV_per_atom": -0.047, "energy_above_hull_meV_per_atom": 53, "cohesive_energy_eV_per_atom": 2.67, "band_gap_eV": 0.0, "states_at_fermi_level_per_eV_per_atom": 0.26, "unenhanced_sommerfeld_coefficient_mJ_per_K2_per_mol_of_atoms": 0.61, "density_g_per_cm3": 6.29, "volume_Å3_per_atom": 18.03, "magnetic_order": "none", "dimensions_of_bonding": 3, "is_polar": false, "nearest_neighbours_Å": {"Ga–Ga": 2.6, "Ag–Ga": 2.65, "Mg–Ga": 2.86}, "neighbours": {"Mg": "9 Ga at 2.86 to 3.48 Å and 4 Ag (1 at 2.87, 1 at 2.92 and 2 at 3.21 Å)", "Ag": "5 Ga (1 at 2.65, 2 at 2.68 and 2 at 2.83 Å), 4 Mg (1 at 2.87, 1 at 2.92 and 2 at 3.21 Å) and 2 Ag at 3.02 Å", "Ga1": "4 Ga (2 at 2.61 and 2 at 2.76 Å), 1 Ag at 2.65 Å and 3 Mg (2 at 2.86 and 1 at 2.95 Å)", "Ga2": "5 Ga at 2.60 to 2.85 Å, 2 Ag at 2.68 and 2.83 Å and 3 Mg (1 at 3.09, 1 at 3.16 and 1 at 3.48 Å) [1 more Ga at 3.31 Å]"}, "shortest_distances_of_other_pairs_Å": {"Mg–Mg": 3.65}, "lowest_mixture_of_other_formulas": [{"formula": "Mg2Ga5", "space_group": "I4/mmm", "share_of_atoms": 0.7, "formation_energy_eV_per_atom": -0.137, "structure_is_from": "the Materials Project"}, {"formula": "Ag3Ga", "space_group": "R3", "share_of_atoms": 0.267, "formation_energy_eV_per_atom": -0.014, "structure_is_by_analogy": true}, {"formula": "Ga", "share_of_atoms": 0.033}], "energy_above_that_mixture_meV_per_atom": 53}, "notes_on_the_results": {"notes": ["The crystal's relaxation moved far from the starting structure.", "No moments survive from a start with parallel spins."]}, "run_times": {"relaxation_and_ground_state": ["The learned potential PET-MAD, first guess at the structure, which DFT may not use (10 atoms): 9 s on 4 vCPUs (Intel Xeon).", "r²SCAN single point, 4 runs (10 atoms): from 9 s (168 k-points, light settings) to 19 s (60 k-points, spin-polarised) on 4 vCPUs (AMD EPYC), summing to 55 s.", "r²SCAN single point, 4 runs (10 atoms): from 9 s (504 k-points) to 10 s (480 k-points) on 16 vCPUs (AMD EPYC), summing to 37 s.", "r²SCAN relaxation, 6 runs (10 atoms): from 5 s (80 k-points, 2 steps) to 27 s (504 k-points, 6 steps) on 16 vCPUs (AMD EPYC), summing to 1.8 min.", "r²SCAN single point with band energies (10 atoms, 240 k-points, bands at 356 k-points): 13 s on 16 vCPUs (AMD EPYC).", "Together these used 46 vCPU-minutes."]}}